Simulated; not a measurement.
{"formula": "Mo3Cr", "space_group": "Cmmm", "property": "optical response and colour of a metal", "method": {"name": "r²SCAN", "program": "dft", "known_error": "In our tests on 21 metals, its reflectance near 633 nm missed the measured one by 4 percentage points in the median, but by 19 to 28 in copper, TiN and AuAl₂, and in an earlier test by 38 in VN."}, "notes": ["The spectrum is that of independent particles, without local fields or spin–orbit coupling. The free electrons' damping isn't calculated, but taken as 0.1 eV. The transitions between bands are smeared by 0.1 eV, and their lifetimes, which would smooth peaks and dips, are left out.", "A reflectance is a flat surface's at normal incidence, and the colour is that of its mirror reflection in daylight. They and ε are means over polarisations. The film is free-standing and has that mean ε, and the sunlight is AM1.5G. The sphere is far smaller than the wavelength, and a value for a range is a mean over photon energy. The dip is the lowest clear local minimum from 390 to 750 nm, and its place is only rough.", "These are the figures of the magnetic order that is given, and can change much with that order. The plasma energy and colour can be far off if the moments are false.", "The lowest plasmon is taken as the first energy at which ε₁ rises through zero with an ε₂ under 2, or under 5 if that zero is sharp. The strongest peak of energy loss can lie far higher. Over 8 eV ε₁ often grazes zero, so the plasmon can be many eV wide, and another zero could have counted. Its energy hasn't been tested against measurement.", "The remaining notes are on the crystal's structure and ground state.", "r²SCAN puts the magnetic metals Cr, Fe and Co too low in energy beside many of their compounds, so one that has been made can seem unstable, most of all where that element is among its competing phases.", "r²SCAN can give a metal moments that are too large, or that the real one lacks, and can choose the wrong order."], "structure": {"cell": {"a": 3.121, "b": 4.39, "c": 8.778}, "sites": [["Mo", "2a", 0, 0, 0], ["Mo", "4l", 0, 0.5, 0.2552], ["Cr", "2d", 0, 0, 0.5]], "relaxed_in": "r²SCAN", "starting_structure": "a calculated one from the Alexandria database"}, "values": {"unscreened_plasma_energy_of_free_electrons_eV": 5.18, "least_unscreened_plasma_energy_over_polarisations_eV": 4.44, "polarisation_of_plasmon_and_onset": "along b", "lowest_plasmon_eV": 11.02, "interband_onset_eV": null, "reflectance_percent": {"450 nm": 58, "550 nm": 58, "633 nm": 61, "650 nm": 61}, "permittivity_at_633_nm": {"ε1": -0.17, "ε2": 31}, "dip_in_reflectance": {"wavelength_nm": 430, "reflectance_percent": 58}, "interband_ε2": {"0.5 eV": 66, "0.75 eV": 56, "1 eV": 68, "1.25 eV": 59, "1.5 eV": 43, "2 eV": 30, "3 eV": 28, "5 eV": 17}, "plasmonic_quality_−ε1/ε2_at_633_nm": 0.01, "colour_CIELAB": {"L*": 81, "a*": 1, "b*": 0, "C*": 1}, "sunlight_absorbed_by_an_opaque_piece_percent": 35, "daylight_through_a_10_nm_film_percent": 14, "width_of_hyperbolic_range_eV": 0.0, "absorption_of_a_small_sphere_in_water_um2_per_um3": {"400 to 700 nm": 8.7, "700 to 1350 nm": 2.9}, "mean_interband_ε2_from_800_to_2500_nm": 58}, "ground_state": {"method": "r²SCAN", "program": "dft", "energy_above_hull_meV_per_atom": 82, "magnetic_order": "antiferromagnetic"}, "notes_on_the_results": {"notes": ["The free electrons' plasma energy is 5.18 eV (5.4 along a, 5.6 along b and 4.4 along c). The plasmon is given for light polarised along b, where the crystal conducts best. That polarisation's ε₁ first rises through zero at 0.84 eV, but with an ε₂ of 68 that is too damped to count as a plasmon. The lowest zero that is sharp, or has little loss, is the plasmon at 11.02 eV.", "Up to 8 eV, the mean ε₂ of the transitions between bands has a local peak of 70 at 1.1 eV. For light polarised along b, the ε₂ of the transitions between bands is already over 1 at 0.3 eV, the lowest energy that is looked at, so no onset is given. A clear window, in which it stays under 1 just above the plasmon, is looked for only where the plasmon lies under 5 eV.", "At 633 nm, by axis, ε is −1.5 + 33i along a, −1.5 + 27i along b and 2.4 + 34i along c. Depending on the polarisation, it reflects 62% along a, 59% along b and 61% along c, a contrast of 3 points.", "The absorption of a small sphere of it in water has no strong, clear peak between 0.5 and 5 eV, but rises to 25 μm² per μm³ by 5 eV. The sphere's plasmon needs ε₁ near −3.5 and a small ε₂.", "From 3.04 eV to 3.57 eV, ε₁ is negative for one polarisation and positive for another, and that is the widest of several such stretches. But to count as hyperbolic it has to be larger in size than ε₂ in both, and no such range is 0.05 eV wide. Within that stretch it comes nearest at 3.20 eV, where ε is −1.0 + 27i along a, 1.6 + 26i along b and −1.7 + 29i along c."]}, "run_times": {"this_property": ["r²SCAN single point with independent-particle optics (8 atoms, 704 k-points, 352-point k-mesh for the optics, 137 bands, k·p interpolation between the k-points, spin-polarised): 88 s on 16 vCPUs (Intel Xeon)."]}}